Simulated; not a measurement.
{"formula": "PaZrBr5", "space_group": "P2_1/m", "property": "orbital make-up of the electronic states", "method": {"name": "r²SCAN+rVV10, with Löwdin's projections of the states", "program": "our DFT code", "known_error": "In our tests on 61 crystals, our DFT code and VASP agreed within 0.05 eV on a centre and 1 point on a share nine times in ten, but another choice of orbitals often changes a share by 10 to 60% of itself, and typically moves a centre by 0.1 eV, or by 0.3 for an early metal's d and 0.7 for a metal's p."}, "notes": ["Our DFT code projects the states on free atoms' orbitals, made orthogonal by Löwdin's method, and our own script averages over energy, so counts and shares are approximate.", "A shell's centre is the mean energy of the middle 80% of its filled states, over all its element's atoms, and its marks are the means around their 10% and 90% points. Its count includes its share of the bonds, so a formally empty shell has one too.", "Energies are from the Fermi level, and states are counted down to −12 eV, or −17 for Pa 6d, Zr 4d and Br 4p. A shell may have gaps between its marks, so its centre is a mean and needn't be a level. Weight in a distant band can pull a mark far out, and the centre too.", "In reality the 5f states of Pa are much changed by spin–orbit coupling and by correlation, which are left out, so their figures are only a rough guide.", "Densities of states are of both spins, and are converged to about 5%, except beside narrow peaks and in dips. Those at the Fermi level are averaged over about 0.1 eV, so beside a steep edge they take in its tail.", "The rest of the states lies in shells that aren't named, such as most elements' outer s, or in no orbital, as between the atoms. Most metals' empty p shells aren't projected on, so their neighbours' counts and shares take in part of that weight.", "The d shell of Pa is wide enough to take in part of the neighbours' states, so its weight in the filled states and at the Fermi level can be too high.", "These states are calculated without spin–orbit coupling, which would split Br 4p.", "The remaining notes are on the crystal's structure and ground state.", "Few compounds of Pa have been made, so a missing competing phase is likelier than usual.", "A partly filled 5f shell has several states in r²SCAN, and a calculation can end in one that is up to 0.1 eV per atom above the lowest, with another gap and another ranking of the magnetic orders. In our tests, r²SCAN's volumes for metals with moments on uranium, plutonium or americium ran from 6% too small to 15% too large.", "The ground state's moments on protactinium are the spins alone, without the orbital moments that spin–orbit coupling brings. The real moments on protactinium, and their order, may be quite different, and in many such metals they vanish.", "DFT can miss strong correlation in the 5f bands of protactinium, so the real states at the Fermi level may be quite different.", "Without a U, r²SCAN+rVV10 can turn an insulating oxide or halide with moments into a metal.", "r²SCAN+rVV10 can give a metal moments that are too large, or that the real one lacks, and can choose the wrong order."], "caution": "The crystal's structure or ground state is in some doubt; see the notes after the results.", "values": {"filled_shells": {"Pa 6d": {"electrons_per_atom": 2.3, "centre_eV": -3.88, "lower_mark_eV": -7.2, "upper_mark_eV": -0.7}, "Pa 5f": {"electrons_per_atom": 1.9, "centre_eV": -1.2, "lower_mark_eV": -4.9, "upper_mark_eV": -0.3}, "Zr 4d": {"electrons_per_atom": 2.8, "centre_eV": -3.42, "lower_mark_eV": null, "upper_mark_eV": -0.5}, "Br 4p": {"electrons_per_atom": 5.2, "centre_eV": -4.99, "lower_mark_eV": -6.5, "upper_mark_eV": -3.6}}, "states_at_the_fermi_level_per_eV_per_atom": 0.084, "mean_states_per_eV_per_atom_in_ranges_from_the_fermi_level": {"−1.5 to 0 eV": 0.36, "−0.3 to 0 eV": 0.093, "0 to 0.3 eV": 0.16, "0 to 1.5 eV": 1.1}, "shares_at_the_fermi_level_percent": {"Pa 5f": 69, "Pa 6d": 20, "Zr 4d": 5, "Br 4p": 5, "the rest": 2}, "states_at_the_fermi_level_per_eV_per_atom_of_its_element": {"Pa 6d": 0.12, "Pa 5f": 0.41, "Zr 4d": 0.031, "Br 4p": 0.006}}, "structure": {"cell": {"a": 8.243, "b": 3.595, "c": 13.447, "beta": 88.81}, "sites": [["Pa", "2e", 0.0762, 0.25, 0.1218], ["Zr", "2e", 0.6614, 0.25, 0.6782], ["Br", "2e", 0.2034, 0.25, 0.9147], ["Br", "2e", 0.2602, 0.25, 0.4667], ["Br", "2e", 0.5846, 0.25, 0.3], ["Br", "2e", 0.6419, 0.25, 0.8813], ["Br", "2e", 0.9873, 0.25, 0.705]], "relaxed_in": "r²SCAN+rVV10", "starting_structure": "a calculated one from the Alexandria database"}, "ground_state": {"method": "r²SCAN+rVV10", "program": "our DFT code", "energy_above_hull_meV_per_atom": 89, "magnetic_order": "ferromagnetic", "kind_of_order_is_decided_in_this_method": false}, "notes_on_the_results": {"notes": ["Part of Zr 4d lies far down, among the s bands, which pull its lower mark down to −8.5 eV, so that isn't given as a value.", "Within 1.5 eV of the Fermi level the density of states, per eV and atom and averaged over about 0.1 eV, is highest (1.87) at +1.30 eV. Within 1.5 eV of the Fermi level it is lowest (0.052) at the lower end of that range.", "The remaining notes are on the crystal's structure and ground state.", "The magnetic order is undecided, since the lowest states are too close to rank with confidence.", "Spin–orbit coupling takes the ground state's density of states at the Fermi level from 0.08 to 0.14 per eV per atom."]}, "run_times": {"this_property": ["Our DFT code, r²SCAN+rVV10 single point with density of states (14 atoms, 150 k-points, 720-point k-mesh for the density of states, spin-polarised): 2.5 min on 16 vCPUs (Intel Xeon)."]}}